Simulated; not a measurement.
{"formula": "ZrVF6", "space_group": "Fm-3m", "property": "core-level binding energy in X-ray photoemission", "of": {"line": "F 1s"}, "method": {"name": "r²SCAN+U (U = 1 eV on V) without the valence electrons' spin–orbit coupling, with a core electron taken out of one atom in a supercell of 64 atoms, and the valence electrons relaxed (ΔSCF)", "program": "dft", "known_error": "We have set no line with a U against a measurement. Without one, r²SCAN's own energies in crystals with a gap were usually too high, by up to 1.3 eV for a 1s line and 3.8 for others."}, "notes": ["The spins were started in the crystal's antiferromagnetic order.", "Counted from the valence band's top, an energy tells as much of that top as of the atom's charge, and a spectrum that is counted from the Fermi level would lie higher.", "The energies are the calculation's own, with no measured line to set their scale. In the supercell, the DFT code's search for a lower state of the electrons was off. Satellites, vibrations and surfaces are left out.", "The remaining notes are on the crystal's structure and ground state.", "In our tests on five chlorides and bromides, the gap in r²SCAN with a U was up to 1.5 eV too narrow. We have tested no fluoride, whose gap may be several eV too narrow.", "r²SCAN+U can choose the wrong magnetic order, or give one to a crystal that really has none."], "values": {"binding_energy_from_the_valence_band_top_eV": 686.05, "counted_from": "the valence band's top"}, "structure": {"cell": {"a": 8.162}, "sites": [["Zr", "4a", 0, 0, 0], ["V", "4b", 0.5, 0.5, 0.5], ["F", "24e", 0.2467, 0, 0]], "relaxed_in": "r²SCAN+U (U = 1 eV on V)", "starting_structure": "a measured one from the Crystallography Open Database"}, "ground_state": {"method": "r²SCAN+U", "program": "dft", "energy_above_hull_meV_per_atom": 2, "magnetic_order": "antiferromagnetic"}, "notes_on_the_results": {"notes": ["The same calculation in plain r²SCAN gives 686.43 eV.", "The hole leaves the supercell charged. The DFT code adds 0.79 eV for its periodic images, with the electrons' permittivity of 2.6 that it gives in PBEsol+U."]}, "run_times": {"this_property": ["r²SCAN+U single point (16 atoms, 16 k-points, spin-polarised): 15 s on 4 vCPUs (AMD EPYC).", "PBEsol+U DFPT permittivity and Born charges with their ground state (16 atoms, 64 k-points, further k-points of its own for the field's response, spin-polarised): 20 s on 16 vCPUs (AMD EPYC).", "pydefect, image-charge correction: 1 s on 4 vCPUs (AMD EPYC).", "r²SCAN+U ΔSCF core-level binding energy from a ground state and a core-hole run (64 atoms, 4 k-points, spin-polarised): 71 s on 16 vCPUs (AMD EPYC).", "r²SCAN single point (16 atoms, 16 k-points, spin-polarised): 11 s on 4 vCPUs (AMD EPYC).", "r²SCAN ΔSCF core-level binding energy from a ground state and a core-hole run (64 atoms, 4 k-points, spin-polarised): 78 s on 16 vCPUs (AMD EPYC).", "Together these used 47 vCPU-minutes."]}}